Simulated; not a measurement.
{"formula": "TaNbO5", "space_group": "Pnma", "property": "Raman spectrum", "method": {"name": "harmonic modes at Γ, from force constants, Born charges and Raman tensors by perturbation theory in r²SCAN, with Placzek's formula for a powder's areas at 532 nm and 300 K, off resonance", "program": "The DFT code, with our own scripts for the modes, their symmetries and their areas", "known_error": "In our tests on 40 insulators, half of 110 measured Raman lines were met within 1.4%, and nine in ten within 7%; the line of largest area was the one that is measured strongest in 8 of 10 crystals (whose spectra we took from memory), and no efficiency was set against a measured one."}, "notes": ["Strongest means of largest area. Widths aren't calculated, and a narrow line may stand taller.", "Only a few kinds of bond are examined in naming a mode's motion, so it may also stretch others.", "Wavevectors q are in the reciprocal axes of the conventional cell.", "The values leave out spin–orbit coupling.", "The remaining notes are on the crystal's structure and ground state.", "Another structure of this formula, one from our own calculations in space group P-1, lies 87 meV per atom below the crystal.", "The gap in r²SCAN is typically 20 to 30% too narrow, by our tests."], "caution": "Some of these results are doubtful; see the notes after them.", "values": {"lines_allowed_by_symmetry": 36, "strongest_line_cm-1": 712, "strongest_line_percent_of_area": 15, "strongest_line_efficiency_1e-9_per_cm_per_sr": 160, "total_efficiency_1e-9_per_cm_per_sr": 1100, "lines": [{"frequency_cm-1": 51, "symmetry": "B2g", "area_percent_of_strongest": "<1", "kinetic_energy_and_motion": "O 77%"}, {"frequency_cm-1": 72, "symmetry": "B3g", "area_percent_of_strongest": 19, "kinetic_energy_and_motion": "Ta 53%, O 46%"}, {"frequency_cm-1": 74, "symmetry": "B1g", "area_percent_of_strongest": 5, "kinetic_energy_and_motion": "O 52%, Ta 47%"}, {"frequency_cm-1": 77, "symmetry": "B1g", "area_percent_of_strongest": 10, "kinetic_energy_and_motion": "O 93%"}, {"frequency_cm-1": 89, "symmetry": "Ag", "area_percent_of_strongest": 4, "kinetic_energy_and_motion": "Ta 69%, O 22%"}, {"frequency_cm-1": 114, "symmetry": "Ag", "area_percent_of_strongest": 28, "kinetic_energy_and_motion": "Ta 41%, O 36%, Nb 23%"}, {"frequency_cm-1": 119, "symmetry": "B3g", "area_percent_of_strongest": "<1", "kinetic_energy_and_motion": "O 96%"}, {"frequency_cm-1": 130, "symmetry": "B2g", "area_percent_of_strongest": 5, "kinetic_energy_and_motion": "Ta 73%"}, {"frequency_cm-1": 167, "symmetry": "B2g", "area_percent_of_strongest": "<1", "kinetic_energy_and_motion": "Ta 72%, O 24%"}, {"frequency_cm-1": 185, "symmetry": "B3g", "area_percent_of_strongest": "<1", "kinetic_energy_and_motion": "O 81%, Ta 16%"}, {"frequency_cm-1": 195, "symmetry": "Ag", "area_percent_of_strongest": 5, "kinetic_energy_and_motion": "Ta 46%, O 37%, Nb 17%"}, {"frequency_cm-1": 200, "symmetry": "B1g", "area_percent_of_strongest": "<1", "kinetic_energy_and_motion": "O 82%, Ta 17%"}, {"frequency_cm-1": 231, "symmetry": "Ag", "area_percent_of_strongest": 18, "kinetic_energy_and_motion": "O 79%, Nb 20%"}, {"frequency_cm-1": 264, "symmetry": "B1g", "area_percent_of_strongest": 1, "kinetic_energy_and_motion": "O 69%, Ta 16%"}, {"frequency_cm-1": 291, "symmetry": "B3g", "area_percent_of_strongest": "<1", "kinetic_energy_and_motion": "O 79%, Ta 15%"}, {"frequency_cm-1": 297, "symmetry": "Ag", "area_percent_of_strongest": 42, "kinetic_energy_and_motion": "Nb 47%, O 46%"}, {"frequency_cm-1": 300, "symmetry": "B2g", "area_percent_of_strongest": "<1", "kinetic_energy_and_motion": "O 53%, Nb 44%"}, {"frequency_cm-1": 305, "symmetry": "B2g", "area_percent_of_strongest": 9, "kinetic_energy_and_motion": "Nb 49%, O 43%"}, {"frequency_cm-1": 317, "symmetry": "B3g", "area_percent_of_strongest": 17, "kinetic_energy_and_motion": "O 78%, Nb 20%"}, {"frequency_cm-1": 323, "symmetry": "Ag", "area_percent_of_strongest": 55, "kinetic_energy_and_motion": "O 52%, Nb 32%, Ta 16%"}, {"frequency_cm-1": 330, "symmetry": "B2g", "area_percent_of_strongest": 3, "kinetic_energy_and_motion": "O 64%, Nb 21%"}, {"frequency_cm-1": 336, "symmetry": "B3g", "area_percent_of_strongest": 84, "kinetic_energy_and_motion": "Nb 68%, O 31%"}, {"frequency_cm-1": 338, "symmetry": "B1g", "area_percent_of_strongest": 2, "kinetic_energy_and_motion": "O 66%, Nb 33%"}, {"frequency_cm-1": 340, "symmetry": "B1g", "area_percent_of_strongest": 33, "kinetic_energy_and_motion": "O 49%, Nb 48%"}, {"frequency_cm-1": 358, "symmetry": "B2g", "area_percent_of_strongest": 7, "kinetic_energy_and_motion": "O 90%"}, {"frequency_cm-1": 361, "symmetry": "Ag", "area_percent_of_strongest": 34, "kinetic_energy_and_motion": "O 58%, Nb 41%"}, {"frequency_cm-1": 366, "symmetry": "Ag", "area_percent_of_strongest": 19, "kinetic_energy_and_motion": "O 91%"}, {"frequency_cm-1": 383, "symmetry": "B2g", "area_percent_of_strongest": 25, "kinetic_energy_and_motion": "O 55%, Nb 45%"}, {"frequency_cm-1": 666, "symmetry": "Ag", "area_percent_of_strongest": 17, "kinetic_energy_and_motion": "O 89%; stretches Ta–O and Nb–O"}, {"frequency_cm-1": 707, "symmetry": "B2g", "area_percent_of_strongest": 54, "kinetic_energy_and_motion": "O 90%; stretches Ta–O and Nb–O"}, {"frequency_cm-1": 712, "symmetry": "B3g", "area_percent_of_strongest": 100, "kinetic_energy_and_motion": "O 89%; stretches Ta–O and Nb–O"}, {"frequency_cm-1": 720, "symmetry": "B1g", "area_percent_of_strongest": 25, "kinetic_energy_and_motion": "O 89%; stretches Ta–O and Nb–O"}, {"frequency_cm-1": 724, "symmetry": "Ag", "area_percent_of_strongest": 65, "kinetic_energy_and_motion": "O 91%; stretches Ta–O and Nb–O"}, {"frequency_cm-1": 946, "symmetry": "B2g", "area_percent_of_strongest": "<1", "kinetic_energy_and_motion": "O 95%; stretches Ta–O and Nb–O"}, {"frequency_cm-1": 1008, "symmetry": "B2g", "area_percent_of_strongest": "<1", "kinetic_energy_and_motion": "O 97%; stretches Ta–O and Nb–O"}, {"frequency_cm-1": 1021, "symmetry": "Ag", "area_percent_of_strongest": 2, "kinetic_energy_and_motion": "O 99%; stretches Ta–O and Nb–O"}], "optical_modes_by_where_symmetry_allows_them": {"Raman": "11Ag + 7B1g + 11B2g + 7B3g", "infrared": "13B1u + 9B2u + 13B3u", "neither Raman nor infrared": "10Au"}, "mean_electronic_permittivity": 4.04}, "structure": {"cell": {"a": 12.286, "b": 5.707, "c": 7.137}, "sites": [["Ta", "4c", 0.1552, 0.25, 0.4679], ["Nb", "4c", 0.4448, 0.25, 0.6501], ["O", "4a", 0, 0, 0], ["O", "4c", 0.0772, 0.25, 0.6899], ["O", "4c", 0.3037, 0.25, 0.5183], ["O", "8d", 0.1198, 0.511, 0.3323]], "relaxed_in": "r²SCAN", "starting_structure": "a calculated one from the Materials Project"}, "ground_state": {"method": "r²SCAN", "program": "dft", "energy_above_hull_meV_per_atom": 89, "magnetic_order": "none"}, "notes_on_the_results": {"notes": ["The line at 336 cm⁻¹ is 84% as strong as the strongest, so a small error could make them change places.", "In the vibration at 712 cm⁻¹, with the largest move of an atom taken as 0.1 Å, the first-order changes of length include −0.11 to +0.11 Å for Ta–O (1.83 to 1.86 Å long, and changing most at 1.83) and −0.09 to +0.09 Å for Nb–O (1.91 to 2.04 Å long, and changing most at 2.04).", "For the three strongest lines, the sites with at least 15% of the kinetic energy are: O4 (88%) in the B3g line at 712 cm⁻¹; Nb (68%) and O2 (18%) in the B3g line at 336 cm⁻¹; O4 (46%), O2 (25%) and O3 (20%) in the Ag line at 724 cm⁻¹. An element's sites are numbered in the structure's order.", "With a least direct gap of only 3.00 eV in r²SCAN, the Raman strengths are rough, and in our test a gap of 1.2 eV gave ZnO the wrong strongest line. They grow fast as a gap narrows, so any error in the gap shows in them, and a laser of 2.33 eV that is near the real gap, or above it, gives other strengths, by resonance.", "The lowest frequency is too near zero to tell whether the crystal would distort, since for such a vibration a real one under 26 cm⁻¹ can't be told from an imaginary one.", "An imaginary mode, Au at 17i cm⁻¹, isn't Raman-active, and so isn't among the lines.", "Its harmonic spectrum, by frozen waves, has a mode of 23i cm⁻¹ at q = (1/2, 0, 1/2), so the crystal may distort at 0 K, and all of this is for the undistorted structure."]}, "run_times": {"this_property": ["r²SCAN DFPT Γ-point phonons, permittivity and Born charges with their ground state (28 atoms, 36 k-points, further k-points of its own for the field's response): 1.8 min on 16 vCPUs (AMD EPYC).", "r²SCAN DFPT Raman tensors and χ⁽²⁾ with their ground state (28 atoms, 32 k-points, further k-points of its own for the field's response): 5.0 min on 16 vCPUs (Intel Xeon).", "Together these used 1.8 vCPU-hours."]}}